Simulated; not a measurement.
{"formula": "KF·2H2O", "space_group": "Pmc2_1", "property": "point defect", "of": {"defect": "Sr on K's site"}, "method": {"name": "HSE06 supercell at one k-point, with the atoms held where r²SCAN+rVV10 left them after a search in PBEsol, and corrected for its size", "program": "VASP 6.6.1, with our DFT code for the band gap and the permittivities, and pydefect 0.10.1 for the correction"}, "notes": ["Charges from +1 to −1 were calculated, in a supercell of 64 atoms whose images lie 9.6 Å apart. There, at one mean-value k-point, away from Γ, VASP relaxed eleven defect structures with PBEsol, and then, with r²SCAN+rVV10, the best at each charge that the defect held. A relaxation stops, often at its first step in the second functional, once it is predicted to gain under 4 meV more in the first or 8 meV in the second, and that gain is counted. One that runs out of steps may have up to 50 meV left. The size correction (after Kumagai and Oba) uses a static permittivity of 3.7 to 4.6 by axis.", "This Sr has its usual valence at a charge of +1, so at −1 the last electrons may be trapped on the host's atoms beside it. Only the nearest neighbours are listed, so longer bonds may be left out.", "The remaining notes are on the crystal's structure and ground state.", "The gap in r²SCAN+rVV10 is typically 20 to 30% too narrow, by our tests."], "caution": "Some of these results are doubtful; see the notes after them.", "structure": {"cell": {"a": 4.054, "b": 5.099, "c": 8.654}, "sites": [["K", "2a", 0, 0.1093, 0], ["O", "2a", 0, 0.3009, 0.2903], ["O", "2b", 0.5, 0.2068, 0.6048], ["H", "2b", 0.5, 0.2739, 0.7106], ["H", "2b", 0.5, 0.3621, 0.5386], ["H", "4c", 0.1906, 0.4054, 0.3228], ["F", "2b", 0.5, 0.4028, 0.893]], "relaxed_in": "r²SCAN+rVV10", "starting_structure": "a calculated one from the Materials Project"}, "values": {"host_band_gap_eV": 7.27, "stable_charges": null, "transition_levels": [{"charges": "+1/-1", "above_valence_band_eV": null, "below_conduction_band_eV": null}]}, "ground_state": {"method": "r²SCAN+rVV10", "program": "our DFT code", "energy_above_hull_meV_per_atom": 0, "magnetic_order": "none"}, "notes_on_the_results": {"notes": ["VASP then ran HSE06 on three of the defect's structures and on the perfect cell, with the atoms held. Those are the states that were stable in r²SCAN or might become so, and the hybrid hasn't tested any other charge. The valence-band top is the perfect cell's highest level, moved by r²SCAN's step from its k-point to the true top, and the gap of 7.3 eV is HSE06's by our DFT code.", "As the Fermi level rises through the gap, the defect's charge seems to go from +1 to −1. (+1/−1) isn't settled: at a charge of 0, no state was found that holds its electron, but with a calculated band mass of 0.56 free-electron masses that would be bound too tightly for a hydrogen-like model. Whatever that state's energy, the charges +1 and −1 cross 6.07 eV above the valence-band top and 1.20 eV below the conduction-band bottom, so the donor level is at least that deep. The charge of −1 may not be stable at all, since the state at a charge of 0 may lie lower.", "Counting from the valence-band top, the study from r²SCAN+rVV10's energies, in the same gap, has (+1/−1) at 5.86 eV.", "At a charge of +1, it has 2 F at 2.48 Å, 4 O at 2.54 to 2.57 Å and 8 H at 3.02 to 3.17 Å, where K had 2 F at 2.68 Å, 4 O at 2.70 to 2.77 Å and 8 H at 3.01 to 3.27 Å. At a charge of −1, it has 4 O at 2.35 to 2.72 Å, 7 H at 2.43 to 3.26 Å and 2 F at 2.44 to 2.49 Å, where K had 2 F at 2.68 Å, 4 O at 2.70 to 2.77 Å and 8 H at 3.01 to 3.27 Å (of which 1 H is now 3.33 Å away), and one H atom has moved 2.9 Å off its site.", "In HSE06 some of the charge is in a band at a charge of 0, so that state is left out.", "At a charge of −1 the extra electrons spread widely from each of the search's usual starting structures that settled in PBEsol, whose conduction band lies too low. So four distorted starting structures were relaxed again at a k-point where that band lies 0.97 eV higher. The lowest structure that kept those electrons localised was relaxed in r²SCAN+rVV10 at the usual k-point, and kept them there too.", "These further numbers aren't settled. A state at a charge of 0 isn't counted, since some of the charge is in a band. If it is counted, then by HSE06's own states, at +1, 0 and −1, the metastable (+1/0) lies 0.23 eV below the conduction-band bottom. The energy of so spread an electron depends on the cell. At its one k-point, the perfect crystal's lowest empty level lies 0.58 eV above the conduction-band bottom, and the electron gains up to 0.18 eV by exchange with itself.", "HSE06 often makes so wide a gap too narrow, by a few tenths of an eV or, in the widest, by over 2 eV, so levels may lie further from one edge or both than is given, and one just inside the true gap may be missed."], "on_the_method": {"known_error": "Twenty donors' levels were 0.13 eV from measured ones on average, but the eight deeper than 0.1 eV were 0.3 off and the worst 1.2."}}, "run_times": {"this_property": ["Our DFT code, r²SCAN single point, 2 runs (16 atoms): 8 s (48 k-points) and 15 s (210 k-points) on 4 vCPUs (AMD EPYC).", "Our DFT code, r²SCAN single point with band energies (16 atoms, 48 k-points, bands at 85 k-points): 7 s on 16 vCPUs (AMD EPYC).", "Our DFT code, r²SCAN single point with band energies, 2 runs (16 atoms, 48 k-points): 8 s (bands at 8 k-points) and 10 s (bands at 16 k-points) on 4 vCPUs (AMD EPYC).", "Our DFT code, HSE06 single point (16 atoms, 32 k-points): 20 s on 16 vCPUs (Intel Xeon).", "Our DFT code, r²SCAN single point with band energies (16 atoms, 108 k-points, bands at 4 k-points): 14 s on 4 vCPUs (Intel Xeon).", "Our DFT code, r²SCAN DFPT Γ-point phonons, permittivity and Born charges with their ground state (16 atoms, 48 k-points, further k-points of its own for the field's response): 39 s on 4 vCPUs (AMD EPYC 9R45).", "pydefect, finite-size charge corrections, 13 runs: 2 to 4 s each on 4 vCPUs, summing to 31 s.", "Its runs, timed or not, include those on the perfect crystal, and the semilocal search for the defect's structures."]}}